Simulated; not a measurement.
{"formula": "Ti5Fe4Ga", "space_group": "P4/mmm", "property": "magnetic ordering temperature, exchange couplings and magnons", "method": {"name": "r²SCAN linear response, with a classical Monte Carlo", "program": "The DFT code and UppASD 6.0.2"}, "notes": ["The spins are turned slightly, with all the electrons free to relax, and the energy is mapped on E = −Σ J e·e over pairs of unit vectors, so a positive J favours parallel spins.", "The Curie–Weiss temperature is much rougher than an ordering temperature, and can have the wrong sign where couplings compete.", "A coupling's neighbours are the number of such pairs that an atom of its first site has, on average.", "An element's sites are numbered as they come in the structure.", "The remaining notes are on the crystal's structure and ground state.", "r²SCAN puts the magnetic metals Cr, Fe and Co too low in energy beside many of their compounds, so one that has been made can seem unstable, most of all where that element is among its competing phases.", "r²SCAN can give a metal moments that are too large, or that the real one lacks, and can choose the wrong order."], "caution": "Some of these results are doubtful; see the notes after them.", "structure": {"cell": {"a": 3.038, "c": 15.09}, "sites": [["Ti", "1a", 0, 0, 0], ["Ti", "2g", 0, 0, 0.1966], ["Ti", "2g", 0, 0, 0.389], ["Fe", "2h", 0.5, 0.5, 0.0991], ["Fe", "2h", 0.5, 0.5, 0.2997], ["Ga", "1d", 0.5, 0.5, 0.5]], "relaxed_in": "r²SCAN", "starting_structure": "a calculated one from the Alexandria database"}, "values": {"curie_temperature_K": 972, "mean_field_temperature_K": 1310, "curie_weiss_temperature_K": 1250, "model_keeps_the_order": true, "magnon_bandwidth_meV": 638, "mean_spins_by_hirshfeld_partitioning_μB": {"Fe1": 1.66, "Fe2": 1.54}, "chief_couplings": [{"pair": "Fe1–Fe1", "distance_Å": 2.99, "neighbours": 1, "J_meV": 33.6}, {"pair": "Fe1–Fe1", "distance_Å": 3.04, "neighbours": 4, "J_meV": 40.8}, {"pair": "Fe1–Fe1", "distance_Å": 6.08, "neighbours": 4, "J_meV": 10.7}, {"pair": "Fe1–Fe2", "distance_Å": 3.03, "neighbours": 1, "J_meV": 36.0}, {"pair": "Fe1–Fe2", "distance_Å": 4.29, "neighbours": 4, "J_meV": 5.0}, {"pair": "Fe1–Fe2", "distance_Å": 6.02, "neighbours": 1, "J_meV": 12.5}, {"pair": "Fe1–Fe2", "distance_Å": 9.08, "neighbours": 1, "J_meV": -0.48}, {"pair": "Fe1–Fe2", "distance_Å": 9.08, "neighbours": 8, "J_meV": -0.14}, {"pair": "Fe2–Fe2", "distance_Å": 3.04, "neighbours": 4, "J_meV": 33.8}]}, "ground_state": {"method": "r²SCAN", "program": "dft", "energy_above_hull_meV_per_atom": 26, "magnetic_order": "ferrimagnetic", "kind_of_order_is_decided_in_this_method": false}, "notes_on_the_results": {"notes": ["In this calculation it is a metal. The moments on Ti1 (1.13 μB), Ti2 (1.04 μB) and Ti3 (0.63 μB) count as induced, and not as spins. Induced moments are by Hirshfeld's partitioning. The spins of Fe1 and Fe2 are given the atoms' own moments, by Hirshfeld's partitioning, since the DFT code's figure for the moment that turns with each is much smaller, or of the other sign. The magnons depend on that choice, and are rough.", "All of one atom's couplings add up to: Fe1 +376, Fe2 +261 meV. The model fades them out between 12 and 24 Å, and each sum is of the faded ones, though the chief couplings are given whole.", "In the model this order is stable against every small turn, so no spiral, canting or other order lies lower.", "In one direction its order has next to no stiffness, since its layers or chains are hardly coupled or since couplings cancel, and a lone layer or chain of such spins never quite orders. So the Monte Carlo's figure is only an estimate: the temperature at which the order spreads across the finite sample that was simulated, or across one of its layers. Whether and where the real crystal orders would depend on its anisotropy and on quantum fluctuations, which are left out.", "The magnons are from linear spin-wave theory without anisotropy, and the stiffness D of ħω = Dq² is 1750 meV Å², the geometric mean of three principal values that run from 260 to 4600. That is an exchange stiffness A of 9.5 pJ/m. The stiffness is for the crystal's own net moment, which is 0.30 times the sum of the model's spins. With the two so far apart, neither stiffness is given as a value. The higher magnons would be broadened by the electrons' spin flips.", "The response is on a k-mesh of 648 points, with a smearing of 0.1 eV.", "A metal's distant couplings converge slowly. In our test on 142 metals of up to 16 atoms, by the force theorem, a k-mesh 1.5 times as fine, with the couplings faded out by 36 Å, changed the mean-field temperature by a median 1%. It changed those stiffnesses and magnon speeds that we would give as values by a median 3%, and one in ten by over 14%, and it reversed the order's stability against small turns in 9 of the metals.", "The remaining notes are on the crystal's structure and ground state.", "The magnetic order is undecided, since the lowest states are too close to rank with confidence."]}, "run_times": {"this_property": ["r²SCAN single point (10 atoms, 98 k-points, spin-polarised, light settings): 10 s on 4 vCPUs (AMD EPYC).", "r²SCAN single point with exchange couplings (10 atoms, 648 k-points, spin-polarised): 6.9 min on 8 vCPUs (Intel Xeon).", "UppASD, classical Heisenberg Monte Carlo temperature scan with the model's ground state and spin waves (4 spins and 3,370 couplings per cell, supercells of some thousands of spins): 11 min on 4 vCPUs (AMD EPYC).", "Together these used 1.7 vCPU-hours."]}}